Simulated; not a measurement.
{"formula": "RhPdSn", "space_group": "Pnma", "property": "electric field gradients and quadrupole couplings", "method": {"name": "r²SCAN", "program": "our DFT code", "known_error": "In our tests on 74 crystals, 83 quadrupole couplings of various elements lay typically 10% from the measured ones, and within 25% four times in five, though small ones can be far off."}, "notes": ["The gradients are for atoms at rest. Vzz is the tensor's principal value of largest size. A coupling is the size of eQVzz/h, for the isotope's tabulated quadrupole moment Q (Stone, IAEA, INDC(NDS)-0833, 2021).", "Spin–orbit coupling is left out, which can move the gradients at and beside Sn. In our tests it moved some heavy elements' by next to nothing, and Bi's in Bi₂Se₃ by over half.", "The gradient at Pd is what is left of large parts that cancel. In our repeats of gradients over 0.3 × 10²¹ V/m² that passed our other checks, our DFT code's and VASP's sizes differed by over a quarter at 3 of 36 sites of Pd and 12 of 55 of Pt."], "caution": "Some of these results are doubtful; see the notes after them.", "values": {"sites": {"Rh": {"Vzz_1e21_V_per_m2": 3.29, "asymmetry": 0.02}, "Pd": {"Vzz_1e21_V_per_m2": -4.25, "asymmetry": 0.51, "Vzz_axis": "towards a neighbouring Pd", "isotope": "105Pd", "quadrupole_coupling_size_MHz": 67.8, "highest_NQR_line_MHz": 19.4}, "Sn": {"Vzz_1e21_V_per_m2": 10.8, "asymmetry": 0.25}}}, "structure": {"cell": {"a": 5.595, "b": 4.314, "c": 8.065}, "sites": [["Rh", "4c", 0.1789, 0.25, 0.0691], ["Pd", "4c", 0.039, 0.25, 0.7195], ["Sn", "4c", 0.2072, 0.25, 0.3979]], "relaxed_in": "r²SCAN", "starting_structure": "a calculated one from the Open Quantum Materials Database"}, "ground_state": {"method": "r²SCAN", "program": "our DFT code", "energy_above_hull_meV_per_atom": 0, "magnetic_order": "none"}, "notes_on_the_results": {"notes": ["By Löwdin's projections, Pd's d orbitals hold 9.36 electrons, and dxy + dx²−y² − (dxz + dyz)/2 − dz² is −0.03, with z along the axis of Vzz. These counts move charge from anions to cations, so they compare only between sites with like neighbours, and to about 0.03 electron. A positive imbalance makes Vzz more positive, but uneven p orbitals, which aren't counted, often outweigh it.", "At Rh and Sn, a coarser mesh of k-points may change the gradient by up to a quarter, or by 0.04 × 10²¹ V/m² where it is small."]}, "run_times": {"this_property": ["Our DFT code, r²SCAN single point with electric field gradients, 2 runs (12 atoms): 12 s (480 k-points) and 18 s (972 k-points) on 16 vCPUs (AMD EPYC).", "Our DFT code, r²SCAN single point (12 atoms, 480 k-points): 18 s on 16 vCPUs (AMD EPYC).", "Together these used 13 vCPU-minutes."]}}